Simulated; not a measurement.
{"formula": "CdAl4S7", "space_group": "Pmn2_1", "property": "band gap", "method": {"name": "HSE06, without phonons or spin–orbit coupling, but for the values that name the coupling", "program": "dft", "known_error": "In our tests on 150 semiconductors to which it gave 1 to 4 eV, HSE06 missed the measured gap by 0.3 eV on average, and was up to about 1 eV too narrow in ionic ones."}, "notes": ["Coordinates of k are in the reciprocal axes of the conventional cell."], "values": {"band_gap_eV": 3.81, "gap_type": "indirect", "valence_top_at": "zone-boundary point k = (0.5, 0.5, 0.5)", "conduction_bottom_at": "Γ", "least_direct_gap_eV": 3.92, "least_direct_gap_at": "Γ", "band_gap_with_spin_orbit_eV": 3.81}, "structure": {"cell": {"a": 15.291, "b": 6.458, "c": 6.088}, "sites": [["Cd", "2a", 0, 0.1551, 0], ["Al", "4b", 0.125, 0.6701, 0.0885], ["Al", "4b", 0.2429, 0.8281, 0.5597], ["S", "2a", 0, 0.7832, 0.9252], ["S", "4b", 0.119, 0.6999, 0.4455], ["S", "4b", 0.1371, 0.3465, 0.9447], ["S", "4b", 0.2426, 0.8386, 0.9378]], "relaxed_in": "r²SCAN+rVV10", "starting_structure": "a calculated one from the Alexandria database"}, "ground_state": {"method": "r²SCAN+rVV10", "program": "dft", "energy_above_hull_meV_per_atom": 89, "band_gap_eV": 3.11, "magnetic_order": "none"}, "notes_on_the_results": {"notes": ["Spin–orbit coupling doesn't change the gap in r²SCAN on this structure, and so is taken not to change HSE06's."]}, "run_times": {"this_property": ["HSE06 single point with band energies (24 atoms, 12 k-points, bands at 9 k-points): 48 s on 16 vCPUs (Intel Xeon).", "r²SCAN single point, 2 runs (24 atoms): 19 s (18 k-points) and 62 s (60 k-points) on 4 vCPUs (Intel Xeon).", "r²SCAN single point with band energies, 2 runs (24 atoms, 18 k-points): 33 s (bands at 48 k-points) and 35 s (bands at 22 k-points) on 16 vCPUs (Intel Xeon).", "r²SCAN single point with band energies (24 atoms, 18 k-points, bands at 7 k-points): 45 s on 4 vCPUs (Intel Xeon).", "r²SCAN+SOC single point with band energies (24 atoms, 18 k-points, with a search for the band edges over many further k-points): 3.1 min on 16 vCPUs (Intel Xeon).", "Together these used 89 vCPU-minutes.", "Of these, the runs added for a study of the band edges with spin–orbit coupling (methods run: r²SCAN, r²SCAN+SOC) used 76 vCPU-minutes.", "A calculation may also rest on runs that weren't added for it."]}}